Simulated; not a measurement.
{"formula": "Hf3Zr2Bi2", "space_group": "C2/m", "property": "orbital make-up of the electronic states", "method": {"name": "r²SCAN, with Löwdin's projections of the states", "program": "our DFT code", "known_error": "In our tests on 61 crystals, our DFT code and VASP agreed within 0.05 eV on a centre and 1 point on a share nine times in ten, but another choice of orbitals often changes a share by 10 to 60% of itself, and typically moves a centre by 0.1 eV, or by 0.3 for an early metal's d and 0.7 for a metal's p."}, "notes": ["Our DFT code projects the states on free atoms' orbitals, made orthogonal by Löwdin's method, and our own script averages over energy, so counts and shares are approximate.", "A shell's centre is the mean energy of the middle 80% of its filled states, over all its element's atoms, and its marks are the means around their 10% and 90% points. Its count includes its share of the bonds, so a formally empty shell has one too.", "Energies are from the Fermi level, and states are counted down to −17 eV. A shell may have gaps between its marks, so its centre is a mean and needn't be a level. Weight in a distant band can pull a mark far out, and the centre too.", "Densities of states are of both spins, and are converged to about 5%, except beside narrow peaks and in dips. Those at the Fermi level are averaged over about 0.1 eV, so beside a steep edge they take in its tail.", "The rest of the states lies in shells that aren't named, such as most elements' outer s, or in no orbital, as between the atoms. Most metals' empty p shells aren't projected on, so their neighbours' counts and shares take in part of that weight.", "These states are calculated without spin–orbit coupling, which would split Bi 6p and Hf 5d."], "values": {"filled_shells": {"Hf 5d": {"electrons_per_atom": 3.0, "centre_eV": -1.65, "lower_mark_eV": -5.0, "upper_mark_eV": -0.3}, "Zr 4d": {"electrons_per_atom": 3.2, "centre_eV": -1.42, "lower_mark_eV": -4.1, "upper_mark_eV": -0.3}, "Bi 6s": {"electrons_per_atom": 1.6, "centre_eV": -11.81, "lower_mark_eV": -12.4, "upper_mark_eV": -9.3}, "Bi 6p": {"electrons_per_atom": 3.6, "centre_eV": -3.56, "lower_mark_eV": -5.3, "upper_mark_eV": -1.5}}, "states_at_the_fermi_level_per_eV_per_atom": 0.67, "mean_states_per_eV_per_atom_in_ranges_from_the_fermi_level": {"−1.5 to 0 eV": 0.99, "−0.3 to 0 eV": 0.81, "0 to 0.3 eV": 0.68, "0 to 1.5 eV": 0.66}, "shares_at_the_fermi_level_percent": {"Hf 5d": 56, "Zr 4d": 33, "Bi 6p": 4, "Bi 6s": 1, "the rest": 6}, "states_at_the_fermi_level_per_eV_per_atom_of_its_element": {"Hf 5d": 0.88, "Zr 4d": 0.78, "Bi 6s": 0.014, "Bi 6p": 0.096}}, "structure": {"cell": {"a": 10.926, "b": 4.024, "c": 7.744, "beta": 104.04}, "sites": [["Hf", "2a", 0, 0, 0], ["Hf", "4i", 0.1257, 0, 0.449], ["Zr", "4i", 0.405, 0, 0.2592], ["Bi", "4i", 0.3154, 0, 0.8191]], "relaxed_in": "r²SCAN", "starting_structure": "a calculated one from the Alexandria database"}, "ground_state": {"method": "r²SCAN", "program": "our DFT code", "energy_above_hull_meV_per_atom": 75, "magnetic_order": "none"}, "notes_on_the_results": {"notes": ["Within 1.5 eV of the Fermi level the density of states, per eV and atom and averaged over about 0.1 eV, is highest (1.24) at −0.50 eV. It stays above half of that from −1.93 to +0.28 eV, which reaches beyond those 1.5 eV. Within 1.5 eV of the Fermi level it is lowest (0.48) at +0.50 eV."]}, "run_times": {"this_property": ["Our DFT code, r²SCAN single point with density of states (7 atoms, 500 k-points, 2,916-point k-mesh for the density of states): 1.8 min on 16 vCPUs (Intel Xeon)."]}}